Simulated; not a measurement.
{"material": "amorphous Tb₀.₆Si₀.₄O₁.₇ on GaN", "family": "amorphous insulators on GaN and silicon carbide", "design": {"channel": "GaN", "host": "Tb", "guest": "Si", "share": 0.4, "nitrogen": 0}, "what": "one cell of amorphous Tb₀.₆Si₀.₄O₁.₇", "formula": "Tb24O68Si16", "method": "Quenched from the melt with the learned potential PET-MAD, which also gave the vibrations, and relaxed with its cell in r²SCAN (our DFT code). The gap with vibrations is from one snapshot, so its difference from the gap at rest is noisy. A gap is at Γ. It passes over one filled level for every 20 anions, and up to as many empty ones that are spread over fewer than ten atoms. The optical permittivity is from r²SCAN in VASP.", "check_against_measurements": {"summary": "Barriers for holes were compared with 18 photoemission values from three groups, mostly of simple oxides on GaN. A change of insulator within one group's values was 0.63 eV off, against 1.03 eV for predicting no change, but among the metal oxides alone it was hardly better than predicting no change. Barriers for electrons failed the same check (1.6 eV off, no better than no change), and oxynitrides, the interface's own dipole and the other properties are unchecked.", "properties": {"barrier for holes": {"bar": "missed, with an error in a change of 0.63 eV, where 0.5 was allowed and predicting no change gives 1.03", "least_change_taken_as_resolved": "0.65 eV"}}, "failed": {"barrier for electrons": "an error in a change of 1.63 eV, against a bar of 0.50 and 1.60 for predicting no change"}}, "known_limit": "Against 12 measured cases on GaN and SiC, ten of this method's conduction edges were within about 0.8 eV, as often high as low. MgO's was about 3 eV too low, and that of an oxide of Al and Ti 1.5 eV too high. So a change in the barrier for electrons between insulators was no better than predicting none. Where our DFT code holds a lanthanide's 4f shell in the core, it uses pslibrary's PAW files with an added f projector. That projector was set by agreement with VASP, so a repeat in VASP isn't wholly independent.", "caveats": ["The learned potential treated Tb as Y. DFT has Tb with its 4f shell in the core, so the edges leave out any 4f levels.", "By our own rule, a cell is partly crystallised if its cations' strongest Bragg peak is over half a perfect crystal's. Glassy ones have 0.15 to 0.4 of it, and some lie between.", "The hybrid's gaps of these glasses can miss those of real films by about 2 eV either way. Silica's is 9.9 eV against a measured 8.9 (Afanas'ev and Stesmans, 2000), and MgO's barriers on GaN are 2.3 eV for holes and 0.1 for electrons, against a measured 1.2 and 2.8 (Supardan and colleagues, 2019)."], "quench_ps": 13.8, "partly_crystallised": false, "density_g_cm3": 5.646, "optical_permittivity_zz": 3.05, "gap_ev": {"r2scan": 4.485, "hse06": 5.536, "dielectric_dependent_pbe0": 6.999, "dielectric_dependent_pbe0_with_vibrations": 6.732}, "cations": {"Si": {"anions_around": 4.0, "median_bond_angstrom": 1.629}, "Tb": {"anions_around": 6.542, "median_bond_angstrom": 2.33}}, "largest_force_left_ev_angstrom": 0.05, "structure_from_learned_potential": {"lattice_angstrom": [[11.681, 0.0, 0.0], [0.0, 11.681, 0.0], [0.0, 0.0, 11.681]], "sites_fractional": [["Si", 0.4832, 0.1874, 0.8625], ["O", 0.3411, 0.5159, 0.7192], ["O", 0.0349, 0.2546, 0.5499], ["Si", 0.0838, 0.4478, 0.8904], ["Tb", 0.189, 0.1322, 0.8706], ["O", 0.8056, 0.1004, 0.8651], ["O", 0.5828, 0.6419, 0.3322], ["Tb", 0.1804, 0.6327, 0.6238], ["O", 0.6401, 0.6765, 0.6839], ["O", 0.5015, 0.6753, 0.9214], ["O", 0.7956, 0.6161, 0.3818], ["O", 0.7176, 0.7897, 0.8846], ["O", 0.9724, 0.7773, 0.0355], ["O", 0.511, 0.7807, 0.5201], ["Tb", 0.9692, 0.0436, 0.2842], ["Si", 0.2314, 0.0538, 0.1765], ["Tb", 0.7435, 0.8092, 0.3588], ["O", 0.133, 0.5606, 0.8218], ["Si", 0.2544, 0.8761, 0.0058], ["Tb", 0.1751, 0.5891, 0.1333], ["O", 0.8161, 0.1914, 0.2595], ["Si", 0.1083, 0.3678, 0.5331], ["Tb", 0.8196, 0.7919, 0.7119], ["Tb", 0.2893, 0.3297, 0.068], ["O", 0.0502, 0.2098, 0.2747], ["O", 0.8656, 0.6209, 0.7872], ["O", 0.6935, 0.1853, 0.066], ["Tb", 0.0481, 0.0825, 0.5971], ["O", 0.1745, 0.9359, 0.906], ["O", 0.1998, 0.1362, 0.0673], ["O", 0.3631, 0.1906, 0.4147], ["O", 0.4447, 0.2357, 0.9884], ["Tb", 0.3049, 0.8873, 0.6666], ["Si", 0.4086, 0.2054, 0.2885], ["O", 0.8291, 0.9801, 0.3912], ["Tb", 0.8816, 0.4679, 0.1151], ["O", 0.0228, 0.1068, 0.7887], ["O", 0.5463, 0.1824, 0.2697], ["O", 0.1452, 0.4013, 0.1785], ["Tb", 0.3576, 0.1702, 0.5903], ["Si", 0.9528, 0.7604, 0.1725], ["O", 0.8718, 0.02, 0.6573], ["Si", 0.9982, 0.8071, 0.5301], ["Tb", 0.8085, 0.9012, 0.018], ["Tb", 0.6576, 0.6182, 0.8639], ["Tb", 0.6331, 0.3582, 0.6152], ["O", 0.76, 0.4194, 0.7384], ["Si", 0.6804, 0.5443, 0.3452], ["O", 0.7827, 0.4794, 0.9407], ["O", 0.0638, 0.7072, 0.4579], ["Tb", 0.3292, 0.6158, 0.879], ["Tb", 0.9708, 0.556, 0.3999], ["Si", 0.5706, 0.7914, 0.6472], ["O", 0.3759, 0.3226, 0.2283], ["Tb", 0.0708, 0.7659, 0.8658], ["O", 0.0237, 0.7799, 0.6668], ["O", 0.6814, 0.2166, 0.5119], ["O", 0.5819, 0.2678, 0.7988], ["O", 0.2202, 0.739, 0.0004], ["O", 0.0549, 0.9271, 0.4866], ["O", 0.9662, 0.4053, 0.8206], ["O", 0.3648, 0.0936, 0.2053], ["O", 0.2522, 0.6757, 0.279], ["O", 0.302, 0.5094, 0.0276], ["O", 0.5425, 0.0655, 0.8928], ["O", 0.9182, 0.9056, 0.8437], ["O", 0.3933, 0.8604, 0.3523], ["O", 0.0198, 0.8501, 0.2528], ["O", 0.3241, 0.5328, 0.5055], ["O", 0.2362, 0.7468, 0.7653], ["Tb", 0.5342, 0.0848, 0.0928], ["O", 0.4725, 0.8314, 0.7353], ["O", 0.6052, 0.941, 0.404], ["Tb", 0.542, 0.8708, 0.9133], ["Tb", 0.1917, 0.8437, 0.3488], ["O", 0.8605, 0.7916, 0.5204], ["O", 0.2337, 0.3467, 0.5983], ["O", 0.9842, 0.6282, 0.2099], ["O", 0.8874, 0.0547, 0.1063], ["O", 0.8157, 0.7907, 0.186], ["O", 0.2685, 0.7741, 0.5266], ["O", 0.43, 0.9924, 0.5467], ["O", 0.878, 0.2878, 0.0547], ["O", 0.9456, 0.4105, 0.2837], ["O", 0.7107, 0.4632, 0.2336], ["O", 0.0337, 0.5073, 0.0075], ["Si", 0.07, 0.3419, 0.2784], ["Tb", 0.7244, 0.036, 0.5266], ["O", 0.224, 0.9186, 0.135], ["O", 0.2177, 0.0599, 0.6612], ["O", 0.3837, 0.9152, 0.9895], ["O", 0.3669, 0.1724, 0.7873], ["Si", 0.4791, 0.9063, 0.4488], ["O", 0.1624, 0.3324, 0.9042], ["Si", 0.345, 0.4392, 0.6053], ["Si", 0.8552, 0.4868, 0.815], ["Tb", 0.7461, 0.2698, 0.9022], ["Si", 0.903, 0.0368, 0.7946], ["O", 0.1286, 0.3939, 0.3968], ["O", 0.6524, 0.4481, 0.4457], ["O", 0.6338, 0.9328, 0.0677], ["O", 0.0521, 0.49, 0.5702], ["Si", 0.8228, 0.1782, 0.1222], ["O", 0.1672, 0.0318, 0.2971], ["O", 0.6687, 0.8905, 0.6411], ["Tb", 0.398, 0.6644, 0.3922], ["Tb", 0.681, 0.2896, 0.3307], ["O", 0.4496, 0.3499, 0.5981]]}, "structure_after_r2scan": {"lattice_angstrom": [[12.19, 0.162, 0.207], [0.162, 11.354, 0.229], [0.207, 0.229, 11.382]], "sites_fractional": [["Si", 0.4783, 0.1943, 0.8604], ["O", 0.3487, 0.5382, 0.7255], ["O", 0.0789, 0.2676, 0.6512], ["Si", 0.0824, 0.4648, 0.8992], ["Tb", 0.1632, 0.1649, 0.8367], ["O", 0.7868, 0.0764, 0.8726], ["O", 0.6015, 0.6502, 0.3005], ["Tb", 0.1983, 0.6528, 0.6198], ["O", 0.6048, 0.6255, 0.668], ["O", 0.5075, 0.6702, 0.9387], ["O", 0.7831, 0.6055, 0.4005], ["O", 0.7132, 0.7807, 0.8684], ["O", 0.9708, 0.7536, 0.0393], ["O", 0.5102, 0.778, 0.501], ["Tb", 0.9678, 0.0303, 0.2923], ["Si", 0.237, 0.0782, 0.1473], ["Tb", 0.7357, 0.8003, 0.3721], ["O", 0.1184, 0.5899, 0.8377], ["Si", 0.2572, 0.8911, 0.9795], ["Tb", 0.1743, 0.6107, 0.1387], ["O", 0.8382, 0.2052, 0.2492], ["Si", 0.1261, 0.3769, 0.5753], ["Tb", 0.8337, 0.7819, 0.7029], ["Tb", 0.2978, 0.3345, 0.04], ["O", 0.9988, 0.1729, 0.4236], ["O", 0.8353, 0.5932, 0.7456], ["O", 0.6908, 0.1766, 0.0921], ["Tb", 0.0464, 0.0893, 0.5928], ["O", 0.1658, 0.9595, 0.9011], ["O", 0.1985, 0.1607, 0.0369], ["O", 0.3398, 0.2113, 0.4072], ["O", 0.4645, 0.2643, 0.9836], ["Tb", 0.3236, 0.9067, 0.6857], ["Si", 0.3859, 0.2467, 0.2799], ["O", 0.8209, 0.9712, 0.392], ["Tb", 0.9201, 0.4078, 0.1547], ["O", 0.9999, 0.0954, 0.7889], ["O", 0.5193, 0.2227, 0.2623], ["O", 0.0571, 0.2958, 0.2223], ["Tb", 0.362, 0.1879, 0.5869], ["Si", 0.9576, 0.7482, 0.1822], ["O", 0.8588, 0.0053, 0.6567], ["Si", 0.0144, 0.8078, 0.5198], ["Tb", 0.7998, 0.882, 0.0231], ["Tb", 0.6515, 0.6043, 0.8565], ["Tb", 0.6411, 0.3658, 0.6055], ["O", 0.7901, 0.3617, 0.7242], ["Si", 0.688, 0.542, 0.3308], ["O", 0.7626, 0.4556, 0.918], ["O", 0.0935, 0.7103, 0.4556], ["Tb", 0.3387, 0.6465, 0.8845], ["Tb", 0.9599, 0.5706, 0.4331], ["Si", 0.575, 0.7601, 0.6266], ["O", 0.3416, 0.3676, 0.2204], ["Tb", 0.0733, 0.7827, 0.8675], ["O", 0.0275, 0.7932, 0.6628], ["O", 0.6767, 0.2168, 0.5002], ["O", 0.579, 0.2559, 0.7805], ["O", 0.2095, 0.759, 0.0104], ["O", 0.0501, 0.9357, 0.4663], ["O", 0.9706, 0.4225, 0.8375], ["O", 0.3507, 0.1414, 0.1859], ["O", 0.2711, 0.6909, 0.2693], ["O", 0.2902, 0.5243, 0.0254], ["O", 0.5242, 0.066, 0.9105], ["O", 0.9094, 0.8893, 0.8487], ["O", 0.4014, 0.8796, 0.339], ["O", 0.0361, 0.8399, 0.242], ["O", 0.348, 0.5579, 0.5026], ["O", 0.2341, 0.7622, 0.764], ["Tb", 0.5331, 0.0873, 0.109], ["O", 0.5009, 0.8296, 0.7217], ["O", 0.6024, 0.9553, 0.3903], ["Tb", 0.5451, 0.8638, 0.9145], ["Tb", 0.2079, 0.8554, 0.3486], ["O", 0.891, 0.7617, 0.5025], ["O", 0.2574, 0.3728, 0.608], ["O", 0.9898, 0.6138, 0.2356], ["O", 0.8773, 0.0316, 0.1122], ["O", 0.8278, 0.786, 0.2029], ["O", 0.2718, 0.8135, 0.5314], ["O", 0.4408, 0.0055, 0.5428], ["O", 0.8735, 0.2639, 0.0276], ["O", 0.9239, 0.3961, 0.3671], ["O", 0.7369, 0.46, 0.2247], ["O", 0.0537, 0.4851, 0.0387], ["Si", 0.0271, 0.2999, 0.3602], ["Tb", 0.7177, 0.0317, 0.5273], ["O", 0.29, 0.9528, 0.099], ["O", 0.2199, 0.074, 0.6551], ["O", 0.366, 0.8705, 0.8994], ["O", 0.3633, 0.1835, 0.7948], ["Si", 0.4816, 0.9175, 0.4395], ["O", 0.1713, 0.3557, 0.8877], ["Si", 0.3639, 0.4617, 0.6099], ["Si", 0.8492, 0.4603, 0.8006], ["Tb", 0.7251, 0.2579, 0.901], ["Si", 0.8881, 0.0246, 0.7954], ["O", 0.1241, 0.358, 0.4334], ["O", 0.631, 0.4436, 0.4215], ["O", 0.626, 0.9219, 0.0743], ["O", 0.0699, 0.5061, 0.5894], ["Si", 0.8237, 0.163, 0.1164], ["O", 0.1588, 0.0412, 0.2572], ["O", 0.6881, 0.8336, 0.5935], ["Tb", 0.4227, 0.6694, 0.362], ["Tb", 0.6774, 0.2846, 0.3138], ["O", 0.4612, 0.3642, 0.5999]]}, "run_times": ["r²SCAN and HSE06 on the channel's crystal in our DFT code (4 atoms): 11 s on 16 vCPUs (Intel Xeon).", "melt, quench and vibrations of the glass with PET-MAD, 6 runs (108 atoms): 1,714 to 2,424 s each on 4 vCPUs (AMD EPYC).", "r²SCAN relaxation of the glass in our DFT code, 6 runs (108 atoms): 284 to 584 s each on 16 vCPUs (Intel Xeon).", "levels of the glass in our DFT code, once with HSE06 and twice with dielectric-dependent PBE0, 6 runs (108 atoms): 328 to 396 s each on 16 vCPUs (Intel Xeon).", "melt and quench of the insulator on the channel with PET-MAD, 10 runs (285 atoms): 568 to 1,985 s each on 16 vCPUs (AMD EPYC, Intel Xeon).", "r²SCAN relaxation of the stack in our DFT code, 10 runs (375 atoms): 320 to 768 s each on 16 vCPUs (AMD EPYC, Intel Xeon)."]}